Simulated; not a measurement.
{"formula": "Cr2MnPd9", "space_group": "P4/mmm", "property": "magnetic ground state among collinear orders", "method": {"name": "r²SCAN", "program": "dft", "known_error": "On metals of V to Ni other than oxides and halides in our tests, it told rightly whether a magnet has a net moment or is an antiferromagnet in 82 of 96, made strong magnets' net moments 14% too large on average, and gave moments to 13 of 22 that have no magnetic order. Its competing phases and elements may have used any of our builds. Put on one zero, their energies agreed within 0.13 meV per atom in nine of ten, but about one magnetic run in fifty ended in another state."}, "notes": ["The moments are spins alone, and a site's is that within a sphere whose radius is about 0.4 of its atom's shortest bond.", "r²SCAN puts the magnetic metals Cr, Fe and Co too low in energy beside many of their compounds, so one that has been made can seem unstable, most of all where that element is among its competing phases.", "Plain r²SCAN's moments in the antiferromagnetic metals that we tested were about right where the measured ones are large, but 1 to 2 μB too high where those are about 2 μB or less. Plain r²SCAN also gives moments, small or large, to many metals that have no magnetic order."], "caution": "Some of these results are doubtful; see the notes after them.", "values": {"magnetic_order": "antiferromagnetic", "kind_of_order_is_decided_in_this_method": true, "net_moment_μB_per_formula_unit": 0.0, "site_moments_μB": {"Cr": [3.43, -3.43], "Mn": [4.26, -4.26]}, "list_of_orders": [{"order": "the ground state's order (spins opposed in all of the Cr–Cr pairs at 3.87 Å, all at 3.89 Å and all of the Cr–Mn pairs at 3.91 Å)", "energy_meV_per_magnetic_atom": -99}, {"order": "spins opposed in all of the Cr–Cr pairs at 3.87 Å, all at 3.89 Å and none of the Cr–Mn pairs at 3.91 Å", "energy_meV_per_magnetic_atom": -95}, {"order": "spins opposed in none of the Cr–Cr pairs at 3.87 Å, all at 3.89 Å and all of the Cr–Mn pairs at 3.91 Å", "energy_meV_per_magnetic_atom": -43}, {"order": "Cr opposed to Mn (spins opposed in none of the Cr–Cr pairs at 3.87 Å, none at 3.89 Å and all of the Cr–Mn pairs at 3.91 Å)", "energy_meV_per_magnetic_atom": -34}, {"order": "parallel spins", "energy_meV_per_magnetic_atom": 0}]}, "structure": {"cell": {"a": 3.894, "c": 11.694}, "sites": [["Cr", "2g", 0, 0, 0.3345], ["Mn", "1a", 0, 0, 0], ["Pd", "1c", 0.5, 0.5, 0], ["Pd", "2e", 0, 0.5, 0.5], ["Pd", "2h", 0.5, 0.5, 0.334], ["Pd", "4i", 0, 0.5, 0.1677]], "relaxed_in": "r²SCAN", "starting_structure": "a calculated one from the Alexandria database"}, "ground_state": {"method": "r²SCAN", "program": "dft", "energy_above_hull_meV_per_atom": 8}, "notes_on_the_results": {"notes": ["By their coarse meshes of k-points, the list's energies can be several meV off.", "Spins are opposed in all of the Cr–Cr pairs at 3.87 Å and in all at 3.89 Å.", "This is the lowest state found from 13 collinear starts. The list's distances and energies, per Cr or Mn atom, are from rougher runs with fewer k-points, on the structure relaxed from parallel spins. With the full k-points, and relaxed only where that promised a gain, this state lies 90 meV per Cr or Mn atom below parallel spins. Relaxing this order promised next to no gain, so its structure is the one to which the parallel start relaxed. The list leaves out further states, from −25 up."]}}